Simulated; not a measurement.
{"formula": "Au6Sn12Ge", "space_group": "R-3", "property": "Mössbauer parameters", "of": {"nucleus": "119Sn"}, "method": {"name": "r²SCAN", "program": "dft", "known_error": "In our tests its isomer shifts missed 27 measured ones by 0.12 mm/s on average, and its splittings were typically a quarter off, and too large for tin(II)."}, "notes": ["The parameters are for atoms at rest. Velocities are for the γ ray of 23.87 keV. The splitting has the sign of eQVzz, for the excited level's tabulated quadrupole moment Q of −132 mb (Stone, IAEA, INDC(NDS)-0833, 2021). A site's number counts its element's sites in the structure's order.", "The isomer shift is against CaSnO₃ or SnO₂, from the density at the nucleus by a straight line that is fitted to the measured shifts of 27 sites. How well it ranks similar crystals hasn't been tested.", "Spin–orbit coupling is left out, which can move the gradients at and beside Au and Sn. In our tests it moved some heavy elements' by next to nothing, and Bi's in Bi₂Se₃ by over half.", "Where the asymmetry is near 1, the signs and Vzz's axis say little.", "The remaining notes are on the crystal's structure and ground state.", "r²SCAN puts grey tin, the reference for Sn, about 0.1 eV per atom too far below white tin, the metal (against the real difference in Mehl et al., arXiv:2010.07168). So a metal's formation energy can be about 0.1 eV too high for each Sn atom, as our fit to measured intermetallics also finds, with a wide scatter. That changes its energy above the hull only where elemental Sn is a competing phase."], "values": {"sites": {"Sn1": {"isomer_shift_mm_per_s": 2.5, "quadrupole_splitting_mm_per_s": 0.5, "Vzz_1e21_V_per_m2": -5.32, "asymmetry": 0.92, "Vzz_axis": "at 18° to its shortest bond (to Au)"}, "Sn2": {"isomer_shift_mm_per_s": 2.53, "quadrupole_splitting_mm_per_s": -0.55, "Vzz_1e21_V_per_m2": 5.92, "asymmetry": 0.87, "Vzz_axis": "towards a neighbouring Au"}}, "mean_isomer_shift_mm_per_s": 2.52}, "structure": {"cell": {"a": 12.28, "c": 11.513}, "sites": [["Au", "18f", 0.0511, 0.2561, 0.6525], ["Sn", "18f", 0.0426, 0.2246, 0.4033], ["Sn", "18f", 0.0473, 0.2263, 0.8934], ["Ge", "3a", 0, 0, 0]], "relaxed_in": "r²SCAN", "starting_structure": "a calculated one from the Alexandria database"}, "ground_state": {"method": "r²SCAN", "program": "dft", "energy_above_hull_meV_per_atom": 72, "magnetic_order": "none"}, "notes_on_the_results": {"notes": ["By Löwdin's projections, Sn1's valence shell holds 1.68 s and 2.53 p electrons, of which the p orbital along the axis of Vzz holds 0.88 electrons, and the two across it 0.83 each on average; Sn2's valence shell holds 1.63 s and 2.47 p electrons, of which the p orbital along the axis of Vzz holds 0.80 electrons, and the two across it 0.84 each on average. These counts move charge from anions to cations, so they compare only between sites with like neighbours, and to about 0.03 electron. In our tests an imbalance of under 0.2 electron followed the gradient poorly. In a few test crystals an s electron was worth about +3.6 mm/s of shift, and a p electron −0.4."]}, "run_times": {"this_property": ["r²SCAN single point with electric field gradients, 2 runs (19 atoms): 27 s (176 k-points) and 48 s (432 k-points) on 16 vCPUs (Intel Xeon).", "r²SCAN single point (19 atoms, 176 k-points): 33 s on 16 vCPUs (Intel Xeon).", "Together these used 29 vCPU-minutes."]}}